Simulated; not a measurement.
{"formula": "LaPtSi3", "space_group": "I4mm", "property": "orbital make-up of the electronic states", "method": {"name": "r²SCAN, with Löwdin's projections of the states", "program": "our DFT code", "known_error": "In our tests on 61 crystals, our DFT code and VASP agreed within 0.05 eV on a centre and 1 point on a share nine times in ten, but another choice of orbitals often changes a share by 10 to 60% of itself, and typically moves a centre by 0.1 eV, or by 0.3 for an early metal's d and 0.7 for a metal's p."}, "notes": ["Our DFT code projects the states on free atoms' orbitals, made orthogonal by Löwdin's method, and our own script averages over energy, so counts and shares are approximate.", "A shell's centre is the mean energy of the middle 80% of its filled states, over all its element's atoms, and its marks are the means around their 10% and 90% points. Its count includes its share of the bonds, so a formally empty shell has one too.", "Energies are from the Fermi level, and states are counted down to −12 eV, or −17 for La 5d and Si 3p. A shell may have gaps between its marks, so its centre is a mean and needn't be a level. Weight in a distant band can pull a mark far out, and the centre too.", "Densities of states are of both spins, and are converged to about 5%, except beside narrow peaks and in dips. Those at the Fermi level are averaged over about 0.1 eV, so beside a steep edge they take in its tail.", "The rest of the states lies in shells that aren't named, such as most elements' outer s, or in no orbital, as between the atoms. Most metals' empty p shells aren't projected on, so their neighbours' counts and shares take in part of that weight.", "The d shell of La is wide enough to take in part of the neighbours' states, so its weight in the filled states and at the Fermi level can be too high.", "The f shell of La is empty in the free atom, so its count is mixed in from other states, and its weight in the filled states and at the Fermi level depends much on the projection.", "These states are calculated without spin–orbit coupling, which would split Pt 5d."], "structure": {"cell": {"a": 4.357, "c": 9.681}, "sites": [["La", "2a", 0, 0, 0], ["Pt", "2a", 0, 0, 0.3495], ["Si", "2a", 0, 0, 0.6014], ["Si", "4b", 0, 0.5, 0.2383]], "relaxed_in": "r²SCAN", "starting_structure": "a calculated one from the Alexandria database"}, "values": {"filled_shells": {"La 5d": {"electrons_per_atom": 2.2, "centre_eV": -3.65, "lower_mark_eV": -9.1, "upper_mark_eV": -0.9}, "La 4f": {"electrons_per_atom": 0.3, "centre_eV": -1.99, "lower_mark_eV": -6.2, "upper_mark_eV": -0.2}, "Pt 5d": {"electrons_per_atom": 8.9, "centre_eV": -4.85, "lower_mark_eV": -6.7, "upper_mark_eV": -2.7}, "Si 3p": {"electrons_per_atom": 2.7, "centre_eV": -4.16, "lower_mark_eV": -8.6, "upper_mark_eV": -1.1}}, "states_at_the_fermi_level_per_eV_per_atom": 0.25, "mean_states_per_eV_per_atom_in_ranges_from_the_fermi_level": {"−1.5 to 0 eV": 0.3, "−0.3 to 0 eV": 0.29, "0 to 0.3 eV": 0.23, "0 to 1.5 eV": 0.35}, "shares_at_the_fermi_level_percent": {"Si 3p": 45, "La 5d": 18, "Pt 5d": 10, "La 4f": 8, "the rest": 19}, "states_at_the_fermi_level_per_eV_per_atom_of_its_element": {"La 5d": 0.23, "La 4f": 0.098, "Pt 5d": 0.13, "Si 3p": 0.19}}, "ground_state": {"method": "r²SCAN", "program": "our DFT code", "energy_above_hull_meV_per_atom": 0, "magnetic_order": "none"}, "notes_on_the_results": {"notes": ["Within 1.5 eV of the Fermi level the density of states, per eV and atom and averaged over about 0.1 eV, is highest (0.73) at the upper end of that range. Within 1.5 eV of the Fermi level it is lowest (0.22) at +0.15 eV."]}, "run_times": {"this_property": ["Our DFT code, r²SCAN single point with density of states (5 atoms, 9×9×9 k-mesh, 17×17×17 k-mesh for the density of states): 40 s on 4 vCPUs (AMD EPYC)."]}}